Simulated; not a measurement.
{"formula": "C32H28Br2N8O2", "space_group": "P-1", "property": "effective masses", "method": {"name": "r²SCAN+rVV10 without spin–orbit coupling or phonons, as the bare bands' conductivity masses, averaged over each edge's carriers at 300 K", "program": "The DFT code and BoltzTraP2 26.3.1"}, "notes": ["A carrier's mass is the harmonic mean over directions.", "The distance to the next band is the least at one k-point, among the states within 0.1 eV of the edge.", "A density-of-states mass gives the effective density of states at 300 K, and can lie under the conductivity mass where a band isn't parabolic.", "Values are capped at 50 mₑ. A heavier mass is only rough, and the interpolation's noise can make it far too light.", "Coordinates of k are in the reciprocal axes of the conventional cell.", "The remaining notes are on the crystal's structure and ground state.", "In a crystal of molecules, the gap in r²SCAN+rVV10 was typically 35 to 45% narrower than by G₀W₀ in our tests."], "values": {"electron_mass_mₑ": 5.1, "electron_masses_by_direction_mₑ": {"at 4° from [101]": 2.8, "at 24° from [10−1]": 4.5, "normal to the ac plane": "over 50"}, "electron_density_of_states_mass_mₑ": 5.1, "effective_density_of_conduction_states_at_300_K_per_cm3": 2.9e+20, "conduction_bottom_at": "zone-boundary point k = (0.5, 0, 0)", "distance_to_the_next_conduction_band_eV": 0.02, "hole_mass_mₑ": 24, "hole_masses_by_direction_mₑ": {"at 2° from [1−1−1]": 10, "at 2° from [01−1]": 45, "at 13° from a": "over 50"}, "hole_density_of_states_mass_mₑ": 15, "effective_density_of_valence_states_at_300_K_per_cm3": 1.4e+21, "valence_top_at": "Γ", "distance_to_the_next_valence_band_eV": 0.0}, "structure": {"cell": {"a": 6.91, "b": 10.367, "c": 11.199, "alpha": 76.49, "beta": 75.84, "gamma": 84.13}, "sites": [["C", "2i", 0.0096, 0.084, 0.1526], ["C", "2i", 0.0462, 0.0961, 0.6532], ["C", "2i", 0.0499, 0.84, 0.9532], ["C", "2i", 0.0694, 0.5164, 0.8689], ["C", "2i", 0.1111, 0.0138, 0.7632], ["C", "2i", 0.133, 0.4644, 0.078], ["C", "2i", 0.1266, 0.9373, 0.3797], ["C", "2i", 0.1358, 0.5338, 0.7273], ["C", "2i", 0.202, 0.4808, 0.9482], ["C", "2i", 0.2327, 0.8619, 0.9735], ["C", "2i", 0.2962, 0.0322, 0.7851], ["C", "2i", 0.3508, 0.5672, 0.3859], ["C", "2i", 0.3573, 0.9566, 0.8898], ["C", "2i", 0.4283, 0.7502, 0.672], ["C", "2i", 0.4527, 0.4031, 0.6538], ["C", "2i", 0.4837, 0.6122, 0.6579], ["H", "2i", 0.0446, 0.2353, 0.9818], ["H", "2i", 0.0653, 0.4618, 0.696], ["H", "2i", 0.0868, 0.6324, 0.6811], ["H", "2i", 0.1522, 0.1011, 0.1694], ["H", "2i", 0.1715, 0.3424, 0.4435], ["H", "2i", 0.2379, 0.4369, 0.1389], ["H", "2i", 0.223, 0.6292, 0.4187], ["H", "2i", 0.3602, 0.4647, 0.9091], ["H", "2i", 0.3441, 0.8028, 0.6026], ["H", "2i", 0.3356, 0.7525, 0.7657], ["H", "2i", 0.3957, 0.1025, 0.7176], ["H", "2i", 0.3752, 0.316, 0.6594], ["H", "2i", 0.4383, 0.1953, 0.3431], ["H", "2i", 0.5017, 0.9707, 0.905], ["O", "2i", 0.0689, 0.2667, 0.4888], ["N", "2i", 0.1438, 0.1992, 0.5869], ["N", "2i", 0.2656, 0.9634, 0.408], ["N", "2i", 0.3333, 0.4372, 0.3821], ["N", "2i", 0.3499, 0.5175, 0.681], ["Br", "2i", 0.3174, 0.7599, 0.1179]], "relaxed_in": "r²SCAN+rVV10", "starting_structure": "a measured one from the Crystallography Open Database"}, "ground_state": {"method": "r²SCAN+rVV10", "program": "dft", "energy_above_hull_meV_per_atom": 305, "magnetic_order": "none"}, "notes_on_the_results": {"notes": ["Electrons, whose edge lies at the zone-boundary point k = (0.5, 0, 0): 2.75 mₑ at 4° from [101], 4.48 at 24° from [10−1] and 340 normal to the ac plane, with a harmonic mean of 5.09. Their density-of-states mass, with all bands and valleys, is 5.10 mₑ. At the edge's own wavevector, the next band lies 0.21 eV higher. Among the states within 0.1 eV of the edge, that vertical distance falls to about 0.02 eV.", "Holes, whose edge lies at Γ: 10.4 mₑ at 2° from [1−1−1], 44.8 at 2° from [01−1] and 160 at 13° from a, with a harmonic mean of 24.1. Their density-of-states mass, with all bands and valleys, is 14.6 mₑ. At the edge's own wavevector, the next band lies 0.09 eV lower. Among the states within 0.1 eV of the edge, that vertical distance falls to zero."], "on_the_method": {"known_error": "We have no test on crystals of molecules or on bands as narrow as its electrons' and holes', whose masses depend strongly on the functional, and whose real carriers often hop as small polarons."}}, "run_times": {"this_property": ["r²SCAN+rVV10 single point with band energies, 5 runs (72 atoms, 18 k-points): from 41 s (bands at 42 k-points) to 3.0 min (bands at 320 k-points) on 16 vCPUs (Intel Xeon), summing to 10 min.", "BoltzTraP2, band interpolation and Boltzmann transport (72 atoms, 6 bands, 472 irreducible k-points): 6 s on 4 vCPUs (AMD EPYC).", "Together these used 2.7 vCPU-hours."]}}